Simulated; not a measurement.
{"formula": "Ti2CN", "space_group": "P4/mmm", "property": "Bader charges", "method": {"name": "r²SCAN, with Bader's analysis of the density", "program": "our DFT code", "known_error": "In our tests on over 100 crystals, our DFT code's and VASP's mean charges of an element differed by 0.01 e in the median, and by about 0.3 e at most, in perchlorates, where our DFT code's match a calculation with all the electrons."}, "notes": ["A Bader charge is not an oxidation state: in a salt it's usually smaller, and in an alloy it also counts how the atoms share the space.", "Our own script averages the atoms' charges, and gives any maximum of the density on a bond between two like atoms of a non-metal or metalloid to those atoms.", "Electrons between the atoms, as in an electride, count as an atom's unless the density has a maximum there."], "caution": "The crystal's structure or ground state is in some doubt; see the notes after the results.", "structure": {"cell": {"a": 3.025, "c": 4.275}, "sites": [["Ti", "1a", 0, 0, 0], ["Ti", "1d", 0.5, 0.5, 0.5], ["C", "1b", 0, 0, 0.5], ["N", "1c", 0.5, 0.5, 0]], "relaxed_in": "r²SCAN", "starting_structure": "an ordered model of a disordered alloy, made by putting other elements into a structure from the Materials Project or the Crystallography Open Database and relaxing it with the learned potential PET-OMat"}, "values": {"mean_charges_e": {"Ti": 1.83, "C": -1.88, "N": -1.78}, "mean_basin_volumes_Å3": {"Ti": 7.7, "C": 12.3, "N": 11.4}}, "ground_state": {"method": "r²SCAN", "program": "our DFT code", "energy_above_hull_meV_per_atom": 6, "magnetic_order": "none"}, "notes_on_the_results": {"notes": ["The remaining notes are on the crystal's structure and ground state.", "The crystal lies 6 meV per atom above another structure of this formula, one from our own calculations in space group I4_1/amd."]}, "run_times": {"this_property": ["Our DFT code, r²SCAN single point with Bader charges (4 atoms, 5,324 k-points): 9 s on 4 vCPUs (AMD EPYC)."]}}